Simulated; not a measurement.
{"property": "the formation energy of a kink in a step, from a kinked vicinal face", "crystal": "TiN, in the rock salt structure", "terrace": "(100)", "step": "the step along [010]", "kinked_faces": "(21 -1 5)", "series": ["Kinks in the step along [010] on TiN(100), by the kinks' spacing", "Kinks every 2.5 periods in the step along [010] between the (100) terraces of rock salt crystals, by the crystal"], "method": "Plane-wave PAW DFT in VASP 6.6.1, in r²SCAN+rVV10, PBEsol, RPBE and LDA, with the datasets N and Ti_pv (made for PBE), a cutoff of 500 eV and 0.3 eV of first-order Methfessel–Paxton smearing, from which the energies are extrapolated to none. In rVV10, b is 11.95. PBEsol relaxed the atoms, keeping their symmetry, until no force passed 0.006 eV/Å, with rough real-space projectors and at least 8 k-points in the whole zone. Each method's energy is a single point on that structure, stretched to the method's own bulk lattice, on at least 40 k-points in PBEsol and as dense a mesh in the others. Each slab's energy includes a small correction for the truncation of its Ewald sum. The runs have no spin. There is no spin–orbit, zero-point or thermal term. No reconstruction was tried, though some real faces and edges have one.", "definitions": "At a kink a step moves sideways by one row of atoms. Its energy is that of a vicinal face with regularly kinked steps, less that of its terraces, from flat slabs, and less that of the same length of straight step, from a vicinal face with nearly the same terraces' width and thickness. It includes the kinks' interaction at this spacing. This step has 2 sorts of kink, and the value is their mean, which is half the energy of making a pair with no excess of either element. That of one that ends in either element depends on the chemical potentials, and is given midway between the pure elements' limits. Each slab was cut from the bulk crystal with a centre of inversion, so that its two faces are alike, and no atom is held. Lengths are in Å, and atoms are listed from the outermost in. Neighbours are those within 2.53 Å as cut. An atom's move and the mean change in its distances to them are from the slab as cut. Its d centre is the mean energy of its filled d states, relative to the Fermi level.", "kink_energy_meV": {"r²SCAN+rVV10": 460, "PBEsol": 550, "RPBE": 440, "LDA": 599}, "changes_in_PBEsol's_kink_energy_in_numerical_checks": {"slabs about 9.5 Å thick in place of 12.5": "-6 meV (1%)", "a k-mesh about 1.25 times as coarse each way": "+10 meV (2%)"}, "trial_with_spin": "In r²SCAN+rVV10, on the relaxation's k-mesh and begun with 1 μB on each transition-metal atom, a thinner kinked slab kept up to 0.41 μB on an atom, and changed in energy by -65 meV for each kink, with its terrace and all that lies beneath.", "straight_step's_energy_at_this_thickness_meV_per_period": {"r²SCAN+rVV10": 1056, "PBEsol": 1015, "RPBE": 810, "LDA": 1085}, "in_PBEsol": {"kinked_slabs": [{"kinks'_spacing_ang": 10.5, "terraces'_mean_width_ang": 8.8, "missing_neighbours_per_kink_beyond_the_straight_step's": 1.0, "fall_in_the_kink's_energy_by_relaxation_meV": 120, "each_kink_has": "0.5 fewer N atoms than the crystal and its terraces would have", "this_kink's_own_energy_meV": 722, "its_changes_in_numerical_checks": {"slabs about 9.5 Å thick in place of 12.5": "+24 meV (3%)", "a k-mesh about 1.25 times as coarse each way": "+11 meV (1%)"}, "face": "(21 -1 5)", "atoms": {"Ti": 63, "N": 62}, "thickness_in_the_terrace's_layers": 6.0, "cell_ang": [[10.736, 0.0, 0.0], [-0.413, 8.923, 0.0], [0.0, 0.0, 24.1]], "upper_face's_atoms_that_lack_neighbours": ["N at 3.75 6.45 18.03; 4 neighbours; moved by +0.03 -0.18 +0.04; bonds -2.0%", "Ti at 1.85 6.75 17.98; 3 neighbours; moved by +0.20 -0.28 -0.11; bonds -7.9%; d centre -3.08 eV", "N at 7.81 5.68 17.83; 4 neighbours; moved by -0.04 -0.15 +0.03; bonds -1.6%", "Ti at 5.76 5.98 17.75; 4 neighbours; moved by -0.02 -0.25 -0.15; bonds -4.5%; d centre -3.34 eV", "N at 1.22 4.97 17.69; 5 neighbours; moved by -0.02 -0.06 +0.09; bonds +0.7%", "Ti at 9.77 5.30 17.57; 4 neighbours; moved by -0.14 -0.13 -0.13; bonds -3.2%; d centre -3.25 eV", "N at 5.36 4.14 17.41; 5 neighbours; moved by +0.00 -0.08 +0.01; bonds -1.6%", "Ti at 3.31 4.53 17.33; 5 neighbours; moved by +0.01 -0.09 -0.18; bonds -1.9%; d centre -3.55 eV", "N at 9.49 3.39 17.23; 5 neighbours; moved by -0.01 -0.03 +0.02; bonds -0.8%", "Ti at 7.42 3.77 17.13; 5 neighbours; moved by -0.01 -0.05 -0.19; bonds -2.3%; d centre -3.65 eV", "N at 2.88 2.57 17.06; 5 neighbours; moved by -0.01 -0.05 +0.04; bonds -0.3%", "Ti at 0.82 3.04 16.97; 5 neighbours; moved by +0.00 +0.02 -0.14; bonds -1.5%; d centre -3.55 eV", "N at 7.01 1.79 16.85; 5 neighbours; moved by +0.00 -0.02 +0.03; bonds -0.3%", "Ti at 4.95 2.23 16.76; 5 neighbours; moved by +0.00 +0.01 -0.17; bonds -2.0%; d centre -3.67 eV", "N at 0.40 1.03 16.67; 5 neighbours; moved by -0.01 +0.02 +0.04; bonds -0.3%", "Ti at 9.09 1.46 16.57; 5 neighbours; moved by +0.00 +0.05 -0.15; bonds -1.9%; d centre -3.63 eV", "N at 4.55 0.23 16.46; 5 neighbours; moved by +0.01 +0.02 +0.03; bonds -0.3%", "Ti at 2.47 0.71 16.43; 5 neighbours; moved by -0.01 +0.09 -0.10; bonds -1.5%; d centre -3.58 eV", "N at 8.26 8.39 16.28; 5 neighbours; moved by +0.00 +0.05 +0.04; bonds -1.0%", "Ti at 6.21 8.84 16.21; 5 neighbours; moved by +0.02 +0.11 -0.12; bonds -1.5%; d centre -3.54 eV", "Ti at 10.28 8.04 16.12; 5 neighbours; moved by -0.04 +0.11 -0.03; bonds -0.4%; d centre -3.36 eV"]}, {"kinks'_spacing_ang": 10.5, "terraces'_mean_width_ang": 8.8, "missing_neighbours_per_kink_beyond_the_straight_step's": 1.0, "fall_in_the_kink's_energy_by_relaxation_meV": 495, "each_kink_has": "0.5 more N atoms than the crystal and its terraces would have", "this_kink's_own_energy_meV": 378, "its_changes_in_numerical_checks": {"slabs about 9.5 Å thick in place of 12.5": "-36 meV (9%)", "a k-mesh about 1.25 times as coarse each way": "+9 meV (2%)"}, "face": "(21 -1 5)", "atoms": {"N": 63, "Ti": 62}, "thickness_in_the_terrace's_layers": 5.9, "cell_ang": [[10.736, 0.0, 0.0], [-0.413, 8.923, 0.0], [0.0, 0.0, 24.1]], "upper_face's_atoms_that_lack_neighbours": ["N at 1.87 6.80 18.06; 3 neighbours; moved by +0.22 -0.23 -0.03; bonds -7.1%", "N at 5.80 6.04 17.93; 4 neighbours; moved by +0.02 -0.19 +0.03; bonds -1.0%", "Ti at 3.74 6.34 17.86; 4 neighbours; moved by +0.02 -0.29 -0.14; bonds -6.1%; d centre -3.50 eV", "N at 9.84 5.28 17.71; 4 neighbours; moved by -0.07 -0.14 +0.01; bonds -1.9%", "Ti at 7.80 5.58 17.65; 4 neighbours; moved by -0.04 -0.24 -0.14; bonds -4.7%; d centre -3.38 eV", "N at 3.32 4.52 17.52; 5 neighbours; moved by +0.02 -0.10 +0.01; bonds -0.3%", "Ti at 1.13 5.05 17.51; 5 neighbours; moved by -0.11 +0.02 -0.09; bonds -1.7%; d centre -3.56 eV", "N at 7.44 3.75 17.32; 5 neighbours; moved by +0.00 -0.08 +0.00; bonds -1.4%", "Ti at 5.38 4.14 17.22; 5 neighbours; moved by +0.01 -0.08 -0.18; bonds -2.5%; d centre -3.65 eV", "N at 0.82 3.00 17.15; 5 neighbours; moved by -0.01 -0.02 +0.04; bonds +0.3%", "Ti at 9.52 3.37 17.04; 5 neighbours; moved by +0.02 -0.05 -0.17; bonds -2.5%; d centre -3.68 eV", "N at 4.95 2.17 16.95; 5 neighbours; moved by +0.00 -0.04 +0.03; bonds -0.2%", "Ti at 2.87 2.63 16.87; 5 neighbours; moved by -0.02 +0.01 -0.15; bonds -2.1%; d centre -3.69 eV", "N at 9.08 1.40 16.76; 5 neighbours; moved by +0.00 -0.02 +0.03; bonds -0.3%", "Ti at 7.02 1.83 16.66; 5 neighbours; moved by +0.00 +0.02 -0.17; bonds -2.0%; d centre -3.64 eV", "N at 2.47 0.64 16.57; 5 neighbours; moved by +0.00 +0.02 +0.04; bonds -0.4%", "Ti at 0.42 1.05 16.49; 5 neighbours; moved by +0.00 +0.04 -0.14; bonds -1.8%; d centre -3.59 eV", "N at 6.20 8.76 16.36; 5 neighbours; moved by +0.01 +0.03 +0.02; bonds -0.6%", "Ti at 4.55 0.31 16.31; 5 neighbours; moved by +0.01 +0.10 -0.12; bonds -1.4%; d centre -3.54 eV", "N at 10.32 7.99 16.17; 5 neighbours; moved by +0.00 +0.06 +0.03; bonds -0.7%", "Ti at 8.27 8.45 16.12; 5 neighbours; moved by +0.01 +0.12 -0.12; bonds -1.6%; d centre -3.56 eV"]}], "straight_slab": {"terraces'_width_ang": 8.4, "face": "(401)", "atoms": {"Ti": 24, "N": 24}, "thickness_in_the_terrace's_layers": 6.0, "cell_ang": [[4.211, 0.0, 0.0], [2.105, 8.681, 0.0], [0.0, 0.0, 23.7]], "upper_face's_atoms_that_lack_neighbours": ["N at 3.16 5.95 17.77; 4 neighbours; moved by +0.00 -0.17 +0.04; bonds -0.4%", "Ti at 5.26 5.89 17.60; 4 neighbours; moved by +0.00 -0.24 -0.12; bonds -3.7%; d centre -3.31 eV", "N at 1.05 4.01 17.23; 5 neighbours; moved by +0.00 -0.07 +0.02; bonds -1.3%", "Ti at 3.16 4.04 17.04; 5 neighbours; moved by +0.00 -0.05 -0.17; bonds -2.3%; d centre -3.65 eV", "N at 3.16 2.01 16.74; 5 neighbours; moved by +0.00 -0.03 +0.04; bonds -0.2%", "Ti at 1.05 2.07 16.54; 5 neighbours; moved by +0.00 +0.02 -0.16; bonds -2.0%; d centre -3.65 eV", "N at 1.05 0.04 16.22; 5 neighbours; moved by +0.00 +0.04 +0.03; bonds -0.6%", "Ti at 3.16 0.11 16.07; 5 neighbours; moved by +0.00 +0.11 -0.12; bonds -1.5%; d centre -3.54 eV"]}}, "bulk_lattices_ang": {"r²SCAN+rVV10": {"a": 4.235}, "PBEsol": {"a": 4.211}, "RPBE": {"a": 4.28}, "LDA": {"a": 4.181}}, "doubts": ["Some of these results are doubtful; see the notes after them."], "notes_on_the_results": {"doubts": ["The single points leave forces of up to 0.36 eV/Å in r²SCAN+rVV10 and 0.36 eV/Å in RPBE, so relaxing further in those methods would change the energy more than usual.", "In r²SCAN+rVV10, spin lowers a thinner kinked slab by 65 meV for each kink, so that method's values, which are without spin, aren't of its lowest state. The other methods weren't tried with spin."]}, "run_times": ["r²SCAN+rVV10 fit of a bulk lattice, in VASP, 2 runs (2 atoms): 189 to 1,588 s each on 16 vCPUs (AMD EPYC).", "PBEsol fit of a bulk lattice, in VASP, 2 runs (2 atoms): 48 to 453 s each on 16 vCPUs (AMD EPYC).", "RPBE fit of a bulk lattice, in VASP, 2 runs (2 atoms): 60 to 341 s each on 16 vCPUs (AMD EPYC).", "LDA fit of a bulk lattice, in VASP, 2 runs (2 atoms): 68 to 409 s each on 16 vCPUs (AMD EPYC).", "PBEsol relaxation of a slab, in VASP, 6 runs (36 to 125 atoms): 524 to 7,183 s each on 32 vCPUs (AMD EPYC, Intel Xeon).", "r²SCAN+rVV10 single point of a slab, in VASP, 5 runs (48 to 125 atoms): 1,242 to 31,195 s each on 32 vCPUs (AMD EPYC).", "PBEsol relaxation of a slab, in VASP, 9 runs (8 to 24 atoms): 217 to 1,966 s each on 16 vCPUs (AMD EPYC).", "r²SCAN+rVV10 single point of a slab, in VASP, 9 runs (8 to 24 atoms): 535 to 3,636 s each on 16 vCPUs (AMD EPYC).", "r²SCAN+rVV10 fit of a bond length, in VASP (2 atoms): 509 s on 16 vCPUs (AMD EPYC).", "PBEsol single point of a slab, in VASP, 9 runs (36 to 125 atoms): 802 to 33,250 s each on 32 vCPUs (AMD EPYC, Intel Xeon).", "PBEsol single point of a slab, in VASP, 9 runs (8 to 24 atoms): 178 to 1,937 s each on 16 vCPUs (AMD EPYC).", "PBEsol fit of a bond length, in VASP (2 atoms): 61 s on 16 vCPUs (AMD EPYC).", "RPBE single point of a slab, in VASP, 3 runs (48 to 125 atoms): 1,416 to 13,675 s each on 32 vCPUs (AMD EPYC).", "RPBE single point of a slab, in VASP, 9 runs (8 to 24 atoms): 150 to 1,679 s each on 16 vCPUs (AMD EPYC, Intel Xeon).", "RPBE fit of a bond length, in VASP (2 atoms): 78 s on 16 vCPUs (AMD EPYC).", "LDA single point of a slab, in VASP, 3 runs (48 to 125 atoms): 1,721 to 12,925 s each on 32 vCPUs (AMD EPYC).", "LDA single point of a slab, in VASP, 9 runs (8 to 24 atoms): 160 to 1,466 s each on 16 vCPUs (AMD EPYC, Intel Xeon).", "LDA fit of a bond length, in VASP (2 atoms): 56 s on 16 vCPUs (AMD EPYC)."]}